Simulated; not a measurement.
{"formula": "Y3IrGe3", "space_group": "C2/m", "property": "orbital make-up of the electronic states", "method": {"name": "r²SCAN, with Löwdin's projections of the states", "program": "our DFT code", "known_error": "In our tests on 61 crystals, our DFT code and VASP agreed within 0.05 eV on a centre and 1 point on a share nine times in ten, but another choice of orbitals often changes a share by 10 to 60% of itself, and typically moves a centre by 0.1 eV, or by 0.3 for an early metal's d and 0.7 for a metal's p."}, "notes": ["Our DFT code projects the states on free atoms' orbitals, made orthogonal by Löwdin's method, and our own script averages over energy, so counts and shares are approximate.", "A shell's centre is the mean energy of the middle 80% of its filled states, over all its element's atoms, and its marks are the means around their 10% and 90% points. Its count includes its share of the bonds, so a formally empty shell has one too.", "Energies are from the Fermi level, and states are counted down to −12 eV, or −17 for Y 4d, Ge 4s and Ge 4p. A shell may have gaps between its marks, so its centre is a mean and needn't be a level. Weight in a distant band can pull a mark far out, and the centre too.", "Densities of states are of both spins, and are converged to about 5%, except beside narrow peaks and in dips. Those at the Fermi level are averaged over about 0.1 eV, so beside a steep edge they take in its tail.", "The rest of the states lies in shells that aren't named, such as most elements' outer s, or in no orbital, as between the atoms. Most metals' empty p shells aren't projected on, so their neighbours' counts and shares take in part of that weight.", "The d shell of Y is wide enough to take in part of the neighbours' states, so its weight in the filled states and at the Fermi level can be too high.", "These states are calculated without spin–orbit coupling, which would split Ir 5d."], "structure": {"cell": {"a": 10.587, "b": 4.272, "c": 13.98, "beta": 109.78}, "sites": [["Y", "4i", 0.0303, 0, 0.38], ["Y", "4i", 0.1026, 0, 0.9226], ["Y", "4i", 0.2427, 0, 0.2326], ["Ir", "4i", 0.2509, 0, 0.6114], ["Ge", "4i", 0.358, 0, 0.4619], ["Ge", "4i", 0.3817, 0, 0.9258], ["Ge", "4i", 0.4668, 0, 0.7683]], "relaxed_in": "r²SCAN", "starting_structure": "a calculated one from the Alexandria database"}, "values": {"filled_shells": {"Y 4d": {"electrons_per_atom": 2.1, "centre_eV": -2.32, "lower_mark_eV": -7.4, "upper_mark_eV": -0.2}, "Ir 5d": {"electrons_per_atom": 8.1, "centre_eV": -2.86, "lower_mark_eV": -4.6, "upper_mark_eV": -1.2}, "Ge 4s": {"electrons_per_atom": 1.3, "centre_eV": -8.98, "lower_mark_eV": -10.6, "upper_mark_eV": -5.1}, "Ge 4p": {"electrons_per_atom": 3.0, "centre_eV": -2.99, "lower_mark_eV": -5.8, "upper_mark_eV": -1.0}}, "states_at_the_fermi_level_per_eV_per_atom": 0.52, "mean_states_per_eV_per_atom_in_ranges_from_the_fermi_level": {"−1.5 to 0 eV": 0.53, "−0.3 to 0 eV": 0.63, "0 to 0.3 eV": 0.51, "0 to 1.5 eV": 0.43}, "shares_at_the_fermi_level_percent": {"Y 4d": 58, "Ge 4p": 22, "Ir 5d": 14, "Ge 4s": 1, "the rest": 5}, "states_at_the_fermi_level_per_eV_per_atom_of_its_element": {"Y 4d": 0.7, "Ir 5d": 0.5, "Ge 4s": 0.016, "Ge 4p": 0.26}}, "ground_state": {"method": "r²SCAN", "program": "our DFT code", "energy_above_hull_meV_per_atom": 12, "magnetic_order": "none"}, "notes_on_the_results": {"notes": ["Within 1.5 eV of the Fermi level the density of states, per eV and atom and averaged over about 0.1 eV, is highest (0.75) at the lower end of that range. Within 1.5 eV of the Fermi level it is lowest (0.21) at +1.25 eV."]}, "run_times": {"this_property": ["Our DFT code, r²SCAN single point with density of states (14 atoms, 9×9×9 k-mesh, 17×17×17 k-mesh for the density of states): 3.5 min on 16 vCPUs (AMD EPYC)."]}}